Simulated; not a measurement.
{"formula": "KZnF3", "space_group": "Pm-3m", "property": "the elastic constants, and the bulk, shear and Young's moduli", "method": {"name": "small strains, starting from the crystal as relaxed in vdW-DF-cx", "program": "VASP 6.6.1", "run_in": "vdW-DF-cx", "as_run": ["VASP strained the relaxed crystal, in vdW-DF-cx."], "in_general": "The cell is strained slightly along each independent direction, its atoms are relaxed, and the elastic constants are read from the stresses, in the ground state's own method and magnetic order. The moduli are Hill's means for a dense polycrystal at 0 K. They say how a perfect crystal gives at first, and nothing of when it yields or breaks. Our DFT code, VASP or ABINIT gives the forces and stresses, and our own scripts fit the constants to them. Outside our DFT code they also relax the atoms, and they correct VASP's stress for its cutoff."}, "notes": ["VASP strained the relaxed crystal, in vdW-DF-cx."], "values": {"bulk_modulus_in_GPa": 76, "shear_modulus_in_GPa": 37, "Young's_modulus_in_GPa": 96}, "structure": {"cell": {"a": 4.072}, "sites": [["K", "1a", 0, 0, 0], ["Zn", "1b", 0.5, 0.5, 0.5], ["F", "3c", 0, 0.5, 0.5]], "relaxed_in": "vdW-DF-cx", "starting_structure": "a measured one from the Crystallography Open Database"}, "notes_on_the_results": {"notes": ["Elastic constants in GPa (atoms relaxed under strains of about 1%): C₁₁ = 132, C₁₂ = 48.3, C₄₄ = 34.2.", "A polycrystal, by Hill's mean: bulk modulus 76.2 GPa, shear modulus 37.1 GPa, Young's modulus 95.7 GPa, Poisson's ratio 0.29."]}, "run_times": {"this_calculation": ["The learned potential PET-OMat, finite-difference Hessian to precondition DFT's relaxation, 2 runs (5 atoms): 1 s each on 4 vCPUs (AMD EPYC).", "VASP, vdW-DF-cx relaxation in a fixed cell for the elastic constants, 2 runs (5 atoms, 256 k-points, 1 step): 26 to 28 s each on 16 vCPUs (Intel Xeon).", "Together these used 15 vCPU-minutes."]}}